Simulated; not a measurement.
{"formula": "Pb2NpS4", "space_group": "Pbam", "property": "electric field gradients and quadrupole couplings", "method": {"name": "r²SCAN+rVV10", "program": "dft", "known_error": "In our tests on 74 crystals, none a known magnet or with a U, 83 quadrupole couplings lay typically 10% from the measured ones, but small ones can be far off, and in four salts with nearly degenerate d orbitals Fe's Mössbauer splittings were mostly 1.6 to 3 times too large."}, "notes": ["The gradients are for atoms at rest. Vzz is the tensor's principal value of largest size. A coupling is the size of eQVzz/h, for the isotope's tabulated quadrupole moment Q (Stone, IAEA, INDC(NDS)-0833, 2021). A site's number counts its element's sites in the structure's order.", "Spin–orbit coupling is left out, which can move the gradients at and beside Pb and Np. In our tests it moved some heavy elements' by next to nothing, and Bi's in Bi₂Se₃ by over half.", "We haven't compared a gradient at Pb with measurement, so the known error doesn't cover it.", "The gradients are those of the magnetic state, whose order, uneven filling of the orbitals or slight distortion can give a site a gradient or an asymmetry that the structure's symmetry forbids. Where it makes a site's atoms differ, the largest is given. An NQR line leaves out the hyperfine field of that order, which would split it.", "The remaining notes are on the crystal's structure and ground state.", "A partly filled 5f shell has several states in r²SCAN, and a calculation can end in one that is up to 0.1 eV per atom above the lowest, with another gap and another ranking of the magnetic orders.", "The ground state's moments on neptunium are the spins alone, without the orbital moments that spin–orbit coupling brings. The real moments on neptunium, and their order, may be quite different, or they may vanish.", "r²SCAN puts the filled 5f levels of neptunium too high and the empty ones too low, so the real gap may be much wider than r²SCAN's.", "r²SCAN+rVV10 can choose the wrong magnetic order, or give one to a crystal that really has none."], "caution": "The crystal's structure or ground state is in some doubt; see the notes after the results.", "structure": {"cell": {"a": 7.318, "b": 12.31, "c": 4.099}, "sites": [["Pb", "4g", 0.1074, 0.3272, 0], ["Np", "2b", 0, 0, 0.5], ["S", "4g", 0.2357, 0.0425, 0], ["S", "4h", 0.1274, 0.7969, 0.5]], "relaxed_in": "r²SCAN+rVV10", "starting_structure": "a calculated one from the Alexandria database"}, "values": {"sites": {"Pb": {"Vzz_1e21_V_per_m2": 9.44, "asymmetry": 0.61}, "Np": {"Vzz_1e21_V_per_m2": null}, "S1": {"Vzz_1e21_V_per_m2": 3.51, "asymmetry": 0.35, "Vzz_axis": "towards a neighbouring Pb", "isotope": "33S", "quadrupole_coupling_size_MHz": 5.89, "highest_NQR_line_MHz": 3.01}, "S2": {"Vzz_1e21_V_per_m2": -4.94, "asymmetry": 0.2, "Vzz_axis": "towards a neighbouring Np", "isotope": "33S", "quadrupole_coupling_size_MHz": 8.29, "highest_NQR_line_MHz": 4.17}}}, "ground_state": {"method": "r²SCAN+rVV10", "program": "dft", "energy_above_hull_meV_per_atom": 17, "magnetic_order": "ferromagnetic", "kind_of_order_is_decided_in_this_method": false}, "notes_on_the_results": {"notes": ["In 10²¹ V/m², Vzz comes out as +17.8 (asymmetry 0.08) at Np. That isn't given as a value, since the f shell may be partly filled, and this calculation can't be relied on for which of its orbitals are filled.", "By Löwdin's projections, S1's p orbital along the axis of Vzz holds 1.51 electrons, and the two across it 1.56 each on average; S2's p orbital along the axis of Vzz holds 1.59 electrons, and the two across it 1.51 each on average. These counts move charge from anions to cations, so they compare only between sites with like neighbours, and to about 0.03 electron. In our tests an imbalance of under 0.2 electron followed the gradient poorly.", "The remaining notes are on the crystal's structure and ground state.", "The magnetic order is undecided, since the lowest states are too close to rank with confidence.", "The gap depends on the order: in r²SCAN+rVV10 and on the same k-points, another state, with opposed spins and no net moment, has a gap that is 0.11 eV wider."]}, "run_times": {"this_property": ["r²SCAN+rVV10 single point with electric field gradients (14 atoms, 112 k-points, spin-polarised): 1.7 min on 16 vCPUs (Intel Xeon).", "r²SCAN+rVV10 single point (14 atoms, 112 k-points, spin-polarised): 72 s on 16 vCPUs (Intel Xeon).", "Together these used 46 vCPU-minutes."]}}